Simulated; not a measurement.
{"step": "WOCl4* + Si* → WOCl3* + SiCl*", "face": "tetragonal WSi₂(112)", "about": "Part of a network of reactions for the thermal atomic layer deposition of WSi2 on itself. The slab was cut from the crystal at rev-vdW-DF2's lattice (a = 3.226, c = 7.858 Å), and is 8.4 Å thick, with its lowest 57% of atoms held and Si outermost. In rev-vdW-DF2 it had the lowest surface energy of 19 endings of 9 low-index faces that aren't polar, each in its smallest cell, at chemical potentials midway between those of the film's equilibria with its two neighbouring solids. In rev-vdW-DF2's tests of this slab with Cl, CO and an adatom, a finer k-mesh than the energies' moved an energy of adsorption by up to 0.005 eV (0.3%), a wider cell (where the site was the same) by 0.04 eV (2.4%), and more held layers by 0.09 eV (5.5%), where the percentages are of those energies' mean size. Its outer atoms shift off their symmetric places, in patterns that lie within 0.02 eV a cell of one another. The film is taken to be this form of the crystal, though it may grow in another, or be amorphous.", "method": "Plane-wave PAW DFT in our DFT code. rev-vdW-DF2 made the structures and vibrations, from starts that learned potentials proposed, and r²SCAN+rVV10, optB88-vdW and RPBE are single points on those structures. optB88-vdW is close kin to rev-vdW-DF2, so their agreement shows little, and RPBE has no dispersion, so it binds large fragments too weakly. A star marks what is adsorbed. Each fragment is alone in its cell on a clean face, where a film that grows is crowded and rough. Energies are electronic, with no zero-point energy unless they say so. The slab is W24Si60, with its lowest 48 atoms held, in a cell of 1.24 nm² by 27.5 Å, with a dipole correction. Its k-mesh is 2×2 shifted for structures and 3×3 for energies, which are extrapolated from a Gaussian smearing of 0.2 eV. Each energy had a search for lower electronic states. rev-vdW-DF2's also tested for a magnet, and the other methods have spin only where it found one. Wavenumbers are with the slab held still, so by the reduced mass the stretch of a bond to one of its atoms is too low, by up to about half where that atom is much the lighter. Reactants and products are each at their lowest found, and apart, from runs that aren't among those timed here. For a metal complex that any cycle doses, a whole silane, H2, O2, O3 and N2O, that is only among the forms in which it lands from the gas. Atoms count as bonded within 1.22 times the sum of their covalent radii plus 0.1 Å, and hollows of different stacking aren't told apart.", "search": "The learned potential PET-MAD began 36 scans and 80 guesses with the bonds half made, and refined the lowest, which it also tried at 24 other places. Another learned potential climbed from 32 copies of the lowest tops. A second search began from a low pose of WOCl4* that DFT had relaxed. DFT tried 4 of the lowest paths, and a lower one may exist. Moves between sites and conformers are taken to be faster than the step. One calculator jumped between all these structures, which is the likely cause of any warning on its trajectory's energy.", "known_errors": ["Against 15 barriers of small molecules on Ru, Rh, Ir and NiAl, derived from measurements (three are those of functionals that match molecular beams, one of them RPBE), the mean absolute error was 0.41 eV (46% of the mean size) in rev-vdW-DF2, 0.50 (55%) in r²SCAN+rVV10, 0.35 (39%) in optB88-vdW and 0.16 (18%) in RPBE. On average rev-vdW-DF2 put the 7 from the gas 0.56 eV (77%) too low, the 5 splittings on the surface 0.29 eV (31%) too low and the 3 recombinations 0.28 eV (22%) too high. In rev-vdW-DF2, 29 differences between them of over 0.2 eV (0.87 on average) were 58% off, and 86% had the right sign. So rev-vdW-DF2 missed our pass mark (0.2 eV and 25%, with differences under 50% off and 85% right in sign). RPBE met it. Trends between faces are barely tested. No measured case had a halogen, a precursor or a large ligand, or was on Mo or a silicide.", "In all 26 whole reactions that were checked against tabulated enthalpies (of metal halides, carbonyls and RuO₄), all four methods put the way from the gaseous precursor to the film too far uphill, by a mean 1.6 to 1.9 eV a molecule (47% to 57% of the mean size). Their spread doesn't show this error, and how it's shared among the steps is unknown.", "A random 162 steps were searched again on PET-MAD alone, about three times as hard and from another seed. In rev-vdW-DF2 its top was over 0.1 eV lower (about 14% of a typical barrier) in 24, and that much higher in 11. Only 10 of the lower ones were converged saddles that lead to the products, and those were at most 0.5 eV lower.", "As a test of the program alone, VASP made r²SCAN+rVV10 single points on the same structures for 1099 steps of smaller fragments without spin. Its barriers differed from our DFT code's by a mean 0.004 eV (0.6% of their mean size), and by at most 0.03."], "outcome": "The top is a saddle that was converged on DFT's forces, with a negative curvature along its mode. DFT relaxations from its two sides gave the structures before and after it. Those could stop at 0.05 eV/Å, so either may be a shelf and no true minimum.", "top_above_the_reactants_eV": {"rev-vdW-DF2": 0.46, "r²SCAN+rVV10": 0.48, "optB88-vdW": 0.56, "RPBE": 0.6, "range": "0.14 eV, 27% of their mean size (0.10 eV without RPBE)"}, "reaction_energy_eV": {"rev-vdW-DF2": -0.62, "r²SCAN+rVV10": -0.84, "optB88-vdW": -0.58, "RPBE": -0.45, "range": "0.39 eV, 63% of their mean size (0.26 eV without RPBE)", "signs": "agree"}, "rates": {"about": "By transition-state theory, at kT/h over the highest in free energy of the top and the two sides, with no tunnelling, diffusion or count of equivalent paths. Where two fragments meet, a constant is per site, and is to be multiplied by both coverages. The adsorbate's atoms vibrate harmonically on a rigid slab, with imaginary modes and those under 50 cm⁻¹ raised to that, which understates the entropy of what is loosely bound.", "°C": [200, 300, 400], "forward": {"rev-vdW-DF2_zero_point_change_to_the_top_eV": -0.01, "rev-vdW-DF2_prefactor_over_the_top_at_300_°C_per_s": "1.0e+12", "log10_rate_constant_per_s": {"rev-vdW-DF2": [7.1, 8.0, 8.6], "r²SCAN+rVV10": [7.0, 7.9, 8.5], "optB88-vdW": [6.1, 7.1, 7.9], "RPBE": [5.7, 6.8, 7.6], "range": [1.4, 1.2, 1.0], "range_without_RPBE": [1.0, 0.9, 0.7]}}, "backward": {"rev-vdW-DF2_zero_point_change_to_the_top_eV": -0.03, "rev-vdW-DF2_prefactor_over_the_top_at_300_°C_per_s": "3.7e+12", "log10_rate_constant_per_s": {"rev-vdW-DF2": [1.3, 3.3, 4.7], "r²SCAN+rVV10": [-1.2, 1.3, 3.0], "optB88-vdW": [0.7, 2.8, 4.3], "RPBE": [1.7, 3.6, 5.0], "range": [2.9, 2.3, 2.0], "range_without_RPBE": [2.5, 2.0, 1.7]}}}, "in_rev-vdW-DF2": {"apart": {"WOCl4*": "W to 1 Si and 1 W; Cl to 1 Si; O to 1 Si", "Si*": "Si to 4 Si and 1 W", "WOCl3*": "W to 5 Si and 2 W; Cl to 1 Si (×2); O to 1 Si and 1 W", "SiCl*": "Si to 2 Si and 1 W"}, "along_the_path": {"before": {"eV_against_the_top_on_the_structures_mesh": -0.14, "parting_W1–Cl4_Å": 2.34, "forming_Cl4–Si7_Å": 2.77, "bonded": "W to 2 Si; Cl to 1 Si; O to 1 Si; Si to 4 Si and 1 W"}, "top": {"eV_against_the_top_on_the_structures_mesh": 0.0, "parting_W1–Cl4_Å": 2.5, "forming_Cl4–Si7_Å": 2.37, "bonded": "W to 2 Si and 1 W; Cl to 1 Si (×2); O to 1 Si; Si to 4 Si and 1 W"}, "after": {"eV_against_the_top_on_the_structures_mesh": -0.29, "parting_W1–Cl4_Å": 3.87, "forming_Cl4–Si7_Å": 2.09, "bonded": "W to 2 Si and 1 W; Cl to 1 Si; O to 1 Si; Si to 3 Si and 2 W"}}, "at_the_top": {"bonds_to_the_slab_Å": {"W1–Si(s)": [2.56, 2.86], "W1–W(s)": [3.41], "Cl3–Si(s)": [2.52], "Cl5–Si(s)": [2.4], "O6–Si(s)": [1.7], "Si7–Si(s)": [2.39, 2.53, 2.6, 2.63], "Si7–W(s)": [2.71]}, "own_bonds_Å": {"W1–Cl2": 2.35, "W1–Cl3": 2.42, "W1–Cl4": 2.5, "W1–Cl5": 2.46, "W1–O6": 1.88, "Cl4–Si7": 2.37}, "bader_charge_e": -1.38, "bader_charges_e": {"W1": 1.73, "Cl2": -0.48, "Cl3": -0.57, "Cl4": -0.56, "Cl5": -0.54, "O6": -1.27, "Si7": 0.31}, "work_function_eV": {"clean": 4.63, "with_it": 5.34}, "d_band_centre_of_the_bonded_atoms_when_clean_eV": -0.31, "largest_move_of_a_slab_atom_Å": 0.55, "wavenumbers_cm-1": "32 52 69 78 85 116 123 134 160 177 191 204 216 220 248 259 265 295 326 546 593", "structure_Å": "W1 0.00 0.00 1.90; Cl2 0.24 -0.04 4.24; Cl3 -1.25 -2.07 2.13; Cl4 -2.22 0.93 2.57; Cl5 2.31 -0.81 2.19; O6 0.38 1.83 1.70; Si7 -3.51 0.54 0.62; W(s) -1.49 0.23 -1.16; Si(s) 0.83 -0.67 -0.43; Si(s) 0.03 2.21 0.08; Si(s) -2.72 -1.66 0.13; Si(s) 3.24 -1.16 0.00; Si(s) -3.96 0.98 -1.83; Si(s) -5.56 -0.67 -0.48; Si(s) -2.33 2.60 -0.43"}}, "doubts": ["Some of these results are doubtful; see the notes after them."], "notes_on_the_results": {"doubts": ["WOCl3* moves an atom of the slab by 1.48 Å, so it doesn't simply lie on the face as that was cut.", "On a rigid slab the saddle has no imaginary mode, so its lowest one is left out of the rates."]}, "run_times": ["a search for a fragment's poses with the learned potential PET-MAD (90 atoms): 871 s on 16 vCPUs (AMD EPYC).", "a search for a step's saddles with the learned potential PET-MAD, 2 runs (91 atoms): 1,661 to 2,870 s each on 16 vCPUs (AMD EPYC, Intel Xeon).", "rev-vdW-DF2 search for a saddle and its ends in our DFT code, with the learned potential PET-MAD choosing the steps, 3 runs (91 atoms): 1,754 to 4,563 s each on 16 vCPUs (AMD EPYC, Intel Xeon).", "rev-vdW-DF2 relaxation of a slab in our DFT code (84 atoms): 26 s on 16 vCPUs (AMD EPYC).", "rev-vdW-DF2 single point on a slab in our DFT code, with a search for lower electronic states, 3 runs (84 to 91 atoms): 15 to 331 s each on 16 vCPUs (AMD EPYC).", "r²SCAN+rVV10 single point on a slab in our DFT code, with a search for lower electronic states, 2 runs (84 to 91 atoms): 90 to 182 s each on 16 vCPUs (AMD EPYC).", "optB88-vdW single point on a slab in our DFT code, with a search for lower electronic states, 2 runs (84 to 91 atoms): 30 to 77 s each on 16 vCPUs (AMD EPYC).", "RPBE single point on a slab in our DFT code, with a search for lower electronic states, 2 runs (84 to 91 atoms): 39 to 54 s each on 16 vCPUs (AMD EPYC, Intel Xeon).", "searches for saddles and their ends with a learned potential, and not DFT (91 atoms): 32 s on one shared H100.", "rev-vdW-DF2 force constants of an adsorbate by finite differences in our DFT code, 2 runs (91 atoms): 500 to 780 s each on 16 vCPUs (AMD EPYC)."]}